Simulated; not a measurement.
{"formula": "Ag2AlTeSe4", "space_group": "P1", "property": "orbital make-up of the electronic states", "method": {"name": "r²SCAN+rVV10, with Löwdin's projections of the states", "program": "our DFT code", "known_error": "In our tests on 61 crystals, our DFT code and VASP agreed within 0.05 eV on a centre and 1 point on a share nine times in ten, but another choice of orbitals often changes a share by 10 to 60% of itself, and typically moves a centre by 0.1 eV, or by 0.3 for an early metal's d and 0.7 for a metal's p."}, "notes": ["Our DFT code projects the states on free atoms' orbitals, made orthogonal by Löwdin's method, and our own script averages over energy, so counts and shares are approximate.", "A shell's centre is the mean energy of the middle 80% of its filled states, over all its element's atoms, and its marks are the means around their 10% and 90% points. Its count includes its share of the bonds, so a formally empty shell has one too.", "Energies are from the Fermi level, and states are counted down to −12 eV, or −17 for Al 3p, Te 5s, Te 5p and Se 4p. A shell may have gaps between its marks, so its centre is a mean and needn't be a level. Weight in a distant band can pull a mark far out, and the centre too.", "Densities of states are of both spins, and are converged to about 5%, except beside narrow peaks and in dips. Those at the Fermi level are averaged over about 0.1 eV, so beside a steep edge they take in its tail.", "The rest of the states lies in shells that aren't named, such as most elements' outer s, or in no orbital, as between the atoms. Most metals' empty p shells aren't projected on, so their neighbours' counts and shares take in part of that weight.", "These states are calculated without spin–orbit coupling, which would split Se 4p and Te 5p."], "values": {"filled_shells": {"Ag 4d": {"electrons_per_atom": 9.8, "centre_eV": -3.8, "lower_mark_eV": -4.9, "upper_mark_eV": -2.1}, "Al 3p": {"electrons_per_atom": 1.7, "centre_eV": null, "lower_mark_eV": null, "upper_mark_eV": -1.7}, "Te 5s": {"electrons_per_atom": 1.9, "centre_eV": -11.3, "lower_mark_eV": -14.3, "upper_mark_eV": -5.1}, "Te 5p": {"electrons_per_atom": 3.6, "centre_eV": -3.58, "lower_mark_eV": null, "upper_mark_eV": -0.7}, "Se 4p": {"electrons_per_atom": 4.6, "centre_eV": -2.87, "lower_mark_eV": -5.4, "upper_mark_eV": -0.8}}, "states_at_the_fermi_level_per_eV_per_atom": 0.37, "mean_states_per_eV_per_atom_in_ranges_from_the_fermi_level": {"−1.5 to 0 eV": 0.63, "−0.3 to 0 eV": 0.31, "0 to 0.3 eV": 0.35, "0 to 1.5 eV": 0.1}, "shares_at_the_fermi_level_percent": {"Se 4p": 52, "Te 5p": 29, "Ag 4d": 12, "Al 3p": 2, "Te 5s": 1, "the rest": 5}, "states_at_the_fermi_level_per_eV_per_atom_of_its_element": {"Ag 4d": 0.17, "Al 3p": 0.044, "Te 5s": 0.018, "Te 5p": 0.86, "Se 4p": 0.38}}, "structure": {"cell": {"a": 5.637, "b": 6.299, "c": 6.71, "alpha": 109.04, "beta": 109.44, "gamma": 96.75}, "sites": [["Ag", "1a", 0, 0, 0], ["Ag", "1a", 0.0694, 0.7767, 0.5779], ["Al", "1a", 0.6817, 0.2647, 0.5646], ["Te", "1a", 0.6445, 0.4948, 0.1126], ["Se", "1a", 0.0442, 0.5731, 0.8471], ["Se", "1a", 0.3567, 0.3911, 0.3174], ["Se", "1a", 0.5439, 0.0694, 0.7773], ["Se", "1a", 0.8409, -0.0081, 0.3387]], "relaxed_in": "r²SCAN+rVV10", "starting_structure": "a calculated one from the Alexandria database"}, "ground_state": {"method": "r²SCAN+rVV10", "program": "our DFT code", "energy_above_hull_meV_per_atom": 118, "magnetic_order": "none"}, "notes_on_the_results": {"notes": ["Part of Al 3p lies far down, among the s bands, which pull its lower mark down to −13.6 eV, and can pull its centre too, which comes out at −6.48 eV, so neither is given as a value.", "Part of Te 5p lies far down, among the s bands, which pull its lower mark down to −7.5 eV, so that isn't given as a value.", "Within 1.5 eV of the Fermi level the density of states, per eV and atom and averaged over about 0.1 eV, is highest (0.95) at the lower end of that range. Unaveraged, it is under 0.002, as in a gap or a very light band, from about +0.47 to +1.22 eV."]}, "run_times": {"this_property": ["Our DFT code, r²SCAN+rVV10 single point with density of states (8 atoms, 252 k-points, 1,716-point k-mesh for the density of states): 1.9 min on 16 vCPUs (AMD EPYC)."]}}